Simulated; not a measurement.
{"formula": "MgCd2S3", "space_group": "Imm2", "property": "point defect", "of": {"defect": "Cd vacancy"}, "method": {"name": "HSE06 supercell at one k-point, with the atoms held where r²SCAN left them after a search in PBEsol, and corrected for its size", "program": "VASP 6.6.1, with our DFT code for the band gap and the permittivities, and pydefect 0.10.1 for the correction", "known_error": "This sort of defect wasn't checked systematically, but donors' levels deeper than 0.1 eV were 0.3 eV from measured ones on average, and anion vacancies' 0.5 eV; it binds localised holes less deeply than our study in r²SCAN, by up to 2 eV in the widest gaps."}, "notes": ["Charges from +4 to −2 were calculated, in a supercell of 48 atoms whose images lie 10.1 Å apart. There, at one mean-value k-point, away from Γ, VASP relaxed 50 defect structures with PBEsol, and then, with r²SCAN, the best at each charge that the defect held. A relaxation stops, often at its first step in the second functional, once it is predicted to gain under 4 meV more in the first or 8 meV in the second, and that gain is counted. One that runs out of steps may have up to 50 meV left. The size correction (after Kumagai and Oba) uses a static permittivity of 7.9 to 8.0 by axis.", "The remaining notes are on the crystal's structure and ground state.", "The gap in r²SCAN is typically 20 to 30% too narrow, by our tests."], "caution": "Some of these results are doubtful; see the notes after them.", "structure": {"cell": {"a": 4.107, "b": 12.308, "c": 5.796}, "sites": [["Mg", "2a", 0, 0, 0], ["Cd", "4d", 0, 0.3347, 0.0031], ["S", "2b", 0, 0.5, 0.2676], ["S", "4d", 0, 0.162, 0.2444]], "relaxed_in": "r²SCAN", "starting_structure": "a calculated one from the Alexandria database"}, "values": {"stable_charges": null, "transition_levels": null}, "ground_state": {"method": "r²SCAN", "program": "our DFT code", "energy_above_hull_meV_per_atom": 12, "magnetic_order": "none"}, "notes_on_the_results": {"notes": ["VASP then ran HSE06 on eight of the defect's structures and on the perfect cell, with the atoms held. Those are the states that were stable in r²SCAN or might become so, and the hybrid hasn't tested any other charge. The valence-band top is the perfect cell's highest level, moved by r²SCAN's step from its k-point to the true top, and the gap of 2.8 eV is HSE06's by our DFT code.", "Its levels in HSE06 aren't settled, since not every run finished soundly.", "Counting from the valence-band top, the study from r²SCAN's energies, in the same gap, has (+3/+2) at 0.00 eV; (+2/−1) unsettled at 0.80 eV; (−1/−2) at 1.62 eV. That study's energy at a charge of −1 isn't plain r²SCAN's, whose self-interaction tends to spread a carrier. The trapped hole's energy is taken from its orbital, as calculated in the same structure without that carrier.", "These further numbers aren't settled. By HSE06's own states, at +4, +3, +2, +1, 0, −1 and −2, (+4/+2) lies 0.12 eV above the valence-band top, (+2/0) lies 0.91 eV above the valence-band top, the metastable (−1/−2) lies 1.20 eV above the valence-band top and (0/−2) lies 1.34 eV above the valence-band top.", "Another form of this crystal is 5 meV per atom lower, so this one may be unstable to a distortion that this supercell can't hold."]}, "run_times": {"this_property": ["Our DFT code, r²SCAN single point (6 atoms, 64 k-points): 7 s on 4 vCPUs (AMD EPYC).", "Our DFT code, HSE06 single point (6 atoms, 72 k-points): 27 s on 16 vCPUs (AMD EPYC).", "Our DFT code, r²SCAN single point with band energies (6 atoms, 135 k-points, bands at 4 k-points): 7 s on 4 vCPUs (AMD EPYC).", "Our DFT code, r²SCAN DFPT Γ-point phonons, permittivity and Born charges with their ground state (6 atoms, 120 k-points, further k-points of its own for the field's response): 30 s on 16 vCPUs (AMD EPYC).", "pydefect, finite-size charge corrections, 58 runs: 1 to 5 s each on 4 vCPUs, summing to 2.5 min.", "Its runs, timed or not, include those on the perfect crystal, and the semilocal search for the defect's structures."]}}